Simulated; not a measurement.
{"formula": "TlHgICl2", "space_group": "P2_1/m", "property": "effective masses", "method": {"name": "r²SCAN+rVV10 without spin–orbit coupling or phonons, as the bare bands' conductivity masses, averaged over each edge's carriers at 300 K", "program": "The DFT code and BoltzTraP2 26.3.1", "known_error": "Without spin–orbit coupling, masses in compounds of Tl, Pb, Bi, Po or At can be far off, and in our tests on two lead chalcogenides were about four times the measured ones or more."}, "notes": ["A carrier's mass is the harmonic mean over directions.", "The distance to the next band is the least at one k-point, among the states within 0.1 eV of the edge.", "Spin–orbit coupling on its heavy atoms can change the masses markedly.", "Coordinates of k are in the reciprocal axes of the conventional cell.", "The remaining notes are on the crystal's structure and ground state.", "Without spin–orbit coupling, the gap in r²SCAN+rVV10 of a halide of Tl or Pb is typically about 10% too narrow.", "With spin–orbit coupling a gap in r²SCAN+rVV10 is usually too narrow, so it needn't be nearer the real one than the gap without."], "caution": "The crystal's structure or ground state is in some doubt; see the notes after the results.", "values": {"electron_mass_mₑ": 0.88, "electron_masses_by_direction_mₑ": {"at 10° from [10−1]": 0.72, "along b": 0.97, "at 5° from [101]": 1.0}, "electron_density_of_states_mass_mₑ": 1.4, "effective_density_of_conduction_states_at_300_K_per_cm3": 4.1e+19, "conduction_bottom_at": "near k = (0, 0.28, 0)", "distance_to_the_next_conduction_band_eV": 0.26, "hole_mass_mₑ": 2.1, "hole_masses_by_direction_mₑ": {"along b": 1.4, "at 11° from [101]": 1.9, "at 16° from [10−1]": 6.2}, "hole_density_of_states_mass_mₑ": 6.5, "effective_density_of_valence_states_at_300_K_per_cm3": 4.1e+20, "valence_top_at": "near k = (0.22, 0.45, 0.37)", "distance_to_the_next_valence_band_eV": 0.0}, "structure": {"cell": {"a": 7.804, "b": 5.497, "c": 7.15, "beta": 92.52}, "sites": [["Tl", "2e", 0.269, 0.25, 0.2773], ["Hg", "2e", 0.0941, 0.25, 0.7879], ["I", "2e", 0.4327, 0.25, 0.7486], ["Cl", "2e", 0.8567, 0.25, 0.5407], ["Cl", "2e", 0.8761, 0.25, 0.0471]], "relaxed_in": "r²SCAN+rVV10", "starting_structure": "a calculated one from the Alexandria database"}, "ground_state": {"method": "r²SCAN+rVV10", "program": "dft", "energy_above_hull_meV_per_atom": 40, "magnetic_order": "none"}, "notes_on_the_results": {"notes": ["The remaining notes are on the crystal's structure and ground state.", "The crystal's relaxation moved far from the starting structure.", "The crystal's strongest bonds, judged by their lengths, formed layers before its relaxation, and now form a three-dimensional network."]}, "run_times": {"this_property": ["r²SCAN+rVV10 single point with band energies, 6 runs (10 atoms, 36 k-points): from 11 s to 29 s (both of those: bands at 320 k-points) on 16 vCPUs, summing to 1.9 min.", "r²SCAN+rVV10 single point with band energies (10 atoms, 36 k-points, bands at 2 k-points): 15 s on 4 vCPUs (Intel Xeon).", "BoltzTraP2, band interpolation and Boltzmann transport (10 atoms, 8 bands, 763 irreducible k-points): 30 s on 4 vCPUs (AMD EPYC).", "Together these used 33 vCPU-minutes."]}}